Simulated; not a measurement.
{"formula": "Ti4Cu2O", "space_group": "Fd-3m", "property": "relaxed structure and formation energy", "method": {"name": "r²SCAN", "program": "dft", "known_error": "On alloys and other crystals with few anions or none in our tests, it missed measured formation enthalpies by 0.05 eV per atom and volumes by 1.5% on average."}, "notes": ["A learned potential took the relaxation's first steps, and DFT finished it. No distortion of lower symmetry was looked for, except any that an order of spins or orbitals brings, so the crystal may be unstable against one.", "The hull is built from a list of measured and predicted phases of these elements, in the same method. Most of those were relaxed by a learned potential and then loosely by DFT, which in a few left the potential's cell as it was.", "In our tests the cohesive energies of 22 transition metals missed by 0.4 eV per atom on average, and a compound carries its elements' errors in proportion.", "The states at the Fermi level are averaged over about 0.1 eV.", "A label such as Ti1 counts that element's sites, in the structure's order.", "The formation energy is relative to ω-Ti (lower in r²SCAN than its usual form), fcc Cu and O₂ molecules.", "r²SCAN binds monovalent Cu in oxides too weakly against divalent Cu and the metal, by about 0.1 eV for each Cu atom in our test against measurement. So it makes Cu₂O unstable against CuO and Cu, though the real one is stable.", "r²SCAN can give a metal moments that are too large, or that the real one lacks, and can choose the wrong order."], "caution": "Some of these results are doubtful; see the notes after them.", "structure": {"origin_choice": 2, "cell": {"a": 11.391}, "sites": [["Ti", "16c", 0, 0, 0], ["Ti", "48f", 0.4417, 0.125, 0.125], ["Cu", "32e", 0.2089, 0.2089, 0.2089], ["O", "16d", 0.5, 0.5, 0.5]], "relaxed_in": "r²SCAN", "before_relaxation": {"source": "a measured one from the Crystallography Open Database", "space_group": "Fd-3m", "origin_choice": 2, "cell": {"a": 11.435}, "sites": [["Ti", "16c", 0, 0, 0], ["Ti", "48f", 0.445, 0.125, 0.125], ["Cu", "32e", 0.209, 0.209, 0.209], ["O", "16d", 0.5, 0.5, 0.5]]}}, "values": {"formation_energy_eV_per_atom": -0.97, "energy_above_hull_meV_per_atom": 0, "cohesive_energy_eV_per_atom": 5.16, "band_gap_eV": 0.0, "states_at_fermi_level_per_eV_per_atom": 0.57, "unenhanced_sommerfeld_coefficient_mJ_per_K2_per_mol_of_atoms": 1.34, "density_g_per_cm3": 6.01, "volume_Å3_per_atom": 13.2, "magnetic_order": "ferromagnetic", "kind_of_order_is_decided_in_this_method": false, "net_moment_μB_per_formula_unit": 2.23, "dimensions_of_bonding": 3, "is_polar": false, "nearest_neighbours_Å": {"Ti–O": 2.12, "Ti–Cu": 2.47}, "neighbours": {"Ti1": "6 Cu at 2.47 Å and 6 Ti at 2.97 Å [icosahedron]", "Ti2": "2 O at 2.12 Å (143° apart), 4 Cu (2 at 2.68 and 2 at 2.98 Å) and 10 Ti (4 at 2.95, 2 at 2.97 and 4 at 3.04 Å)", "Cu": "9 Ti (3 at 2.47, 3 at 2.68 and 3 at 2.98 Å) and 3 Cu at 2.70 Å", "O": "6 Ti at 2.12 Å [OTi₆ octahedron]"}, "lowest_mixture_of_other_formulas": [{"formula": "Ti3CuO", "space_group": "Cmcm", "share_of_atoms": 0.714, "formation_energy_eV_per_atom": -1.248, "structure_is_from": "Alexandria"}, {"formula": "TiCu", "space_group": "P4/nmm", "share_of_atoms": 0.286, "formation_energy_eV_per_atom": -0.143, "structure_is_from": "the Materials Project"}], "energy_above_that_mixture_meV_per_atom": -38}, "measured": ["Measured at an unlisted temperature: a = 11.435 Å (Transactions of the Metallurgical Society of AIME 227, 674, 1963; COD 1527850). The relaxed volume is 1.1% smaller. In the measured cell, the relaxed fractional coordinates put every atom within 0.04 Å of its measured place.", "Measured: volume 13.35 Å³/atom (diffraction)."], "notes_on_the_results": {"notes": ["Learned potentials relaxed some other structures of this formula and put them higher, and DFT didn't calculate them. The nearest is in space group F-43m, and is estimated to lie about 160 meV per atom higher.", "The relaxed crystal is itself among the listed phases, one from the Materials Project, and the Materials Project or the COD lists a sample in its space group.", "The magnetic order is undecided, since the lowest states are too close to rank with confidence."]}, "run_times": {"relaxation_and_ground_state": ["r²SCAN single point, 2 runs (28 atoms): 14 s (5×5×5 k-mesh, light settings) and 52 s (3×3×3 k-mesh, spin-polarised) on 4 vCPUs.", "r²SCAN single point, 49 runs (spin-polarised): from 10 s (28 atoms, 5×5×5 k-mesh, light settings) to 3.5 min (56 atoms, 64 k-points, light settings) on 16 vCPUs, summing to 49 min.", "r²SCAN single point (28 atoms, 5×5×5 k-mesh, spin-polarised, light settings): 3.1 min on 32 vCPUs (AMD EPYC).", "r²SCAN relaxation, 4 runs (28 atoms, 5×5×5 k-mesh): from 37 s (6 steps) to 9.8 min (spin-polarised, 6 steps) on 16 vCPUs, summing to 15 min.", "r²SCAN single point, with its SCF unconverged (28 atoms, 5×5×5 k-mesh, spin-polarised, light settings): 16 min on 16 vCPUs (Intel Xeon).", "r²SCAN single point with band energies (28 atoms, 6×6×6 k-mesh, bands at 29 k-points, spin-polarised): 31 s on 16 vCPUs (AMD EPYC).", "Together these used 23 vCPU-hours."]}}